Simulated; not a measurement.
{"formula": "CsLiMoO4", "space_group": "F-43m", "property": "Seebeck coefficient against doping and temperature", "of": {"carriers": "electrons"}, "method": {"name": "Boltzmann equation at a constant relaxation time, on r²SCAN's bands with spin–orbit coupling", "program": "The DFT code and BoltzTraP2 26.3.1", "known_error": "In our only tests with gaps over 1 eV in r²SCAN, on three oxides and TiCoSb, whose gaps reach 2.2 eV, it fell short of all 14 measured coefficients, typically by a third."}, "notes": ["BoltzTraP2 interpolated the bands from 60 k-points that symmetry leaves distinct, and misses further points near the edges by about 1 meV.", "Each mass is that of one parabolic band with as many electrons and the same conductivity or Seebeck coefficient.", "While one sign of carrier conducts, the coefficient depends on how the relaxation time changes with energy, and not on its length. The second set of values has scattering in proportion to the density of states, which in doped crystals missed measurements by more, nearly always falling short, and sometimes had the wrong sign.", "Doping only moves the Fermi level in the static crystal's bands, which is crude at 10²¹ per cm³. Phonon drag and polarons are left out, and whether the crystal can be so doped or so heated isn't calculated.", "The remaining notes are on the crystal's structure and ground state.", "A real form can lie above another if it is made at high pressure or temperature. DFT can also misrank two forms, as r²SCAN puts rutile above anatase, and hcp Co above bcc.", "In a wide-gap oxide of Ti, V, Nb, Ta, Mo or W, the gap in r²SCAN is typically 0 to 15% below the measured edge of absorption, by our tests."], "caution": "Some of these results are doubtful; see the notes after them.", "values": {"net_doping_per_cm3": [1e+18, 1e+19, 1e+20, 1e+21], "seebeck_coefficient_microvolt_per_K": {"300 K": [-719, -521, -325, -144], "600 K": [-795, -597, -399, -204], "900 K": [-827, -629, -430, -232]}, "seebeck_coefficient_with_scattering_by_density_of_states_microvolt_per_K": {"300 K": [-660, -462, -266, -89], "600 K": [-746, -548, -350, -160], "900 K": [-805, -607, -409, -218]}, "conductivity_over_relaxation_time_1e18_per_ohm_m_s": {"300 K": [0.0092, 0.092, 0.92, 8.3], "600 K": [0.0068, 0.068, 0.68, 6.3], "900 K": [0.0051, 0.051, 0.51, 4.8]}, "fermi_level_above_the_conduction_band_bottom_eV": {"300 K": [-0.15, -0.1, -0.03, 0.04], "600 K": [-0.37, -0.25, -0.13, 0.0], "900 K": [-0.61, -0.43, -0.25, -0.06]}, "conductivity_mass_in_electron_masses": {"300 K": [3.0, 3.1, 3.1, 3.4], "600 K": [4.1, 4.1, 4.2, 4.5], "900 K": [5.5, 5.5, 5.5, 5.9]}, "seebeck_mass_in_electron_masses": {"300 K": [5.8, 5.8, 5.8, 5.8], "600 K": [5.2, 5.2, 5.2, 5.0], "900 K": [4.4, 4.4, 4.4, 4.2]}, "highest_power_factor_over_relaxation_time_1e10_W_per_m_K2_s": {"300 K": 17, "600 K": 26, "900 K": 26}, "doping_at_that_power_factor_per_cm3": {"300 K": 9e+20, "600 K": 1e+21, "900 K": 1e+21}, "seebeck_coefficient_at_that_power_factor_microvolt_per_K": {"300 K": -155, "600 K": -204, "900 K": -232}, "gap_of_these_bands_eV": 4.91}, "structure": {"cell": {"a": 8.415}, "sites": [["Cs", "4a", 0, 0, 0], ["Li", "4c", 0.25, 0.25, 0.25], ["Mo", "4b", 0.5, 0.5, 0.5], ["O", "16e", 0.379, 0.379, 0.379]], "relaxed_in": "r²SCAN", "starting_structure": "a calculated one from the Materials Project"}, "ground_state": {"method": "r²SCAN", "program": "dft", "energy_above_hull_meV_per_atom": 7, "magnetic_order": "none"}, "notes_on_the_results": {"notes": ["The bands have a gap of 4.91 eV, against a gap of 4.91 eV without spin–orbit coupling.", "Within 0.3 eV of their bottom, the conduction bands have minima at X (3 valleys), at Γ (one valley, 0.15 eV higher) and at Γ (one valley, 0.30 eV higher). Valleys with a barrier of under 15 meV between them count as one.", "The highest power factor is sought among the dopings of 10¹⁷ to 10²¹ per cm³ that give the coefficient the carriers' own sign, and leave the Fermi level within 0.5 eV of the gap. At 600 and 900 K it is still rising at one of those limits.", "The remaining notes are on the crystal's structure and ground state.", "The crystal lies 7 meV per atom above another structure of this formula, one from OQMD in space group Cc."]}, "run_times": {"this_property": ["r²SCAN+SOC single point with band energies (7 atoms, 4×4×4 k-mesh, bands at 20 k-points): 17 s on 4 vCPUs (Intel Xeon).", "r²SCAN+SOC single point with band energies (7 atoms, 4×4×4 k-mesh, bands at 80 k-points): 16 s on 16 vCPUs (Intel Xeon).", "BoltzTraP2, band interpolation and Boltzmann transport (7 atoms, 18 bands, 60 irreducible k-points): 11 s on 4 vCPUs (AMD EPYC).", "BoltzTraP2, band interpolation and search for valleys (7 atoms, 18 bands, 60 irreducible k-points): 4 s on 4 vCPUs (AMD EPYC).", "Together these used 6.4 vCPU-minutes."]}}